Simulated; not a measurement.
{"formula": "BaCuAlP2", "space_group": "Cmme", "property": "band gap", "method": {"name": "HSE06, without phonons or spin–orbit coupling, but for the values that name the coupling", "program": "dft", "known_error": "In our tests on 80 compounds of Cu or Ag, HSE06 missed the measured gap by 0.35 eV on average, and was usually too narrow."}, "notes": ["Coordinates of k are in the reciprocal axes of the conventional cell."], "values": {"band_gap_eV": 0.86, "gap_type": "indirect", "valence_top_at": "zone-boundary point k = (0, 0, 0.5)", "conduction_bottom_at": "zone-boundary point k = (0, 1, 0)", "least_direct_gap_eV": 1.3, "least_direct_gap_at": "zone-boundary point k = (0, 1, 0)", "band_gap_with_spin_orbit_eV": 0.86}, "structure": {"cell": {"a": 5.876, "b": 12.978, "c": 5.875}, "sites": [["Ba", "4g", 0, 0.25, 0.2488], ["Cu", "4c", 0, 0, 0], ["Al", "4b", 0.25, 0, 0.5], ["P", "8m", 0, 0.1091, 0.7159]], "relaxed_in": "r²SCAN", "starting_structure": "a calculated one from the Alexandria database"}, "ground_state": {"method": "r²SCAN", "program": "dft", "energy_above_hull_meV_per_atom": 99, "band_gap_eV": 0.44, "magnetic_order": "none"}, "notes_on_the_results": {"notes": ["Spin–orbit coupling doesn't change the gap in r²SCAN on this structure, and so is taken not to change HSE06's.", "The remaining notes are on the crystal's structure and ground state.", "The crystal lies 99 meV per atom above another structure of this formula, one from our own calculations in space group P2."]}, "run_times": {"this_property": ["HSE06 single point with band energies (10 atoms, 90 k-points, bands at 3 k-points): 16 s on 16 vCPUs (AMD EPYC).", "r²SCAN+SOC single point with band energies (10 atoms, 96 k-points, with a search for the band edges over many further k-points): 12 s on 16 vCPUs (AMD EPYC).", "Together these used 7.5 vCPU-minutes.", "Of these, the runs added for a study of the band edges with spin–orbit coupling (methods run: r²SCAN+SOC) used 3.2 vCPU-minutes.", "A calculation may also rest on runs that weren't added for it."]}}